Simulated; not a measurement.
{"formula": "Zn3BeO4", "space_group": "Pmn2_1", "property": "point defect", "of": {"defect": "Al on Zn's site", "site": ["Zn", "4b", 0.2476, 0.3283, 0.4979]}, "method": {"name": "HSE06 supercell at one k-point, with the atoms held where r²SCAN left them after a search in PBEsol, and corrected for its size", "program": "VASP 6.6.1, with our DFT code for the band gap and the permittivities, and pydefect 0.10.1 for the correction"}, "notes": ["Charges from +1 to −1 were calculated, in a supercell of 64 atoms whose images lie 9.6 Å apart. There, at one mean-value k-point, away from Γ, VASP relaxed twelve defect structures with PBEsol, and then, with r²SCAN, the best at each charge that the defect held. A relaxation stops, often at its first step in the second functional, once it is predicted to gain under 4 meV more in the first or 8 meV in the second, and that gain is counted. One that runs out of steps may have up to 50 meV left. The size correction (after Kumagai and Oba) uses a static permittivity of 8.3 to 9.0 by axis. Of two sites it is on the one that is lowest at a charge of +1, by 0.13 eV in PBEsol. Its other charges were started only there, and on another site its levels may differ.", "Only the nearest neighbours are listed, so longer bonds may be left out.", "The remaining notes are on the crystal's structure and ground state.", "The gap of an oxide of Zn, Cd, In or tetravalent Sn in r²SCAN is often half the real one."], "caution": "Some of these results are doubtful; see the notes after them.", "values": {"host_band_gap_eV": 3.48, "stable_charges": [1, 0], "transition_levels": [{"charges": "+1/0", "above_valence_band_eV": 3.43, "below_conduction_band_eV": 0.06, "kind": "shallow donor"}]}, "structure": {"cell": {"a": 6.163, "b": 5.35, "c": 5.011}, "sites": [["Zn", "2a", 0, 0.1536, 0], ["Zn", "4b", 0.2476, 0.3283, 0.4979], ["Be", "2a", 0, 0.8273, 0.4966], ["O", "2a", 0, 0.1199, 0.6066], ["O", "2a", 0, 0.8229, 0.1689], ["O", "4b", 0.2231, 0.6817, 0.6047]], "relaxed_in": "r²SCAN", "starting_structure": "a calculated one from the Alexandria database"}, "ground_state": {"method": "r²SCAN", "program": "our DFT code", "energy_above_hull_meV_per_atom": 23, "magnetic_order": "none"}, "notes_on_the_results": {"notes": ["VASP then ran HSE06 on two of the defect's structures and on the perfect cell, with the atoms held. Those are the states that were stable in r²SCAN or might become so, and the hybrid hasn't tested any other charge. The valence-band top is the perfect cell's highest level, moved by r²SCAN's step from its k-point to the true top, and the gap of 3.5 eV is HSE06's by our DFT code.", "As the Fermi level rises through the gap, the defect's charge goes from +1 to 0. (+1/0) is shallow: no deeper state of its electron was found, and a hydrogen-like model with a calculated band mass of 0.3 free-electron masses binds it by roughly 0.055 eV. No negative state was found to be stable in the gap.", "Counting from the valence-band top, the study from r²SCAN's energies, in the same gap, has (+1/0) shallow, about 0.055 eV from the conduction-band bottom by a hydrogen-like model.", "At a charge of +1, it has 4 O at 1.79 Å, where Zn had 4 O at 1.95 to 1.98 Å.", "In HSE06 some of the charge is in a band at a charge of 0, so that state is left out.", "At a charge of −1 the extra electrons spread widely from each of the search's usual starting structures that settled in PBEsol, whose conduction band lies too low. So four distorted starting structures were relaxed again at a k-point where that band lies 0.91 eV higher. The lowest structure that kept those electrons localised was relaxed in r²SCAN at the usual k-point, but gave no such state there. A DX centre isn't ruled out.", "These further numbers aren't settled. A state at a charge of 0 isn't counted, since some of the charge is in a band. If it is counted, then by HSE06's own states, at +1 and 0, (+1/0) lies 0.55 eV inside the conduction band. The energy of so spread an electron depends on the cell. At its one k-point, the perfect crystal's lowest empty level lies 1.02 eV above the conduction-band bottom, and the electron gains up to 0.20 eV by exchange with itself.", "A shallow level's depth isn't the hybrid's own, since the model takes its mass and permittivity from the study in r²SCAN. HSE06 often makes so wide a gap too narrow, by a few tenths of an eV or, in the widest, by over 2 eV, so levels may lie further from one edge or both than is given, and one just inside the true gap may be missed.", "The remaining notes are on the crystal's structure and ground state.", "Learned potentials relaxed some other structures of this formula and put them higher, and DFT didn't calculate them, so one may still be lower."], "on_the_method": {"known_error": "Twenty donors' levels were 0.13 eV from measured ones on average, but the eight deeper than 0.1 eV were 0.3 off and the worst 1.2."}}, "run_times": {"this_property": ["Our DFT code, r²SCAN single point (16 atoms, 72 k-points): 12 s on 4 vCPUs (AMD EPYC).", "Our DFT code, HSE06 single point (16 atoms, 64 k-points): 37 s on 16 vCPUs (AMD EPYC).", "Our DFT code, r²SCAN single point with band energies (16 atoms, 108 k-points, bands at 4 k-points): 17 s on 4 vCPUs (AMD EPYC).", "Our DFT code, r²SCAN DFPT Γ-point phonons, permittivity and Born charges with their ground state (16 atoms, 96 k-points, further k-points of its own for the field's response): 62 s on 16 vCPUs (AMD EPYC).", "pydefect, finite-size charge corrections, 13 runs: 2 to 3 s each on 4 vCPUs (AMD EPYC), summing to 28 s.", "Its runs, timed or not, include those on the perfect crystal, and the semilocal search for the defect's structures."]}}